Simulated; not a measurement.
{"formula": "Ag5(BF4)F4", "space_group": "I-4", "property": "refractive index and optical absorption", "method": {"name": "r²SCAN by independent particles, moved to HSE06's gap, without excitons, local fields, phonons or spin–orbit coupling", "program": "dft", "known_error": "In our tests on 54 crystals with direct gaps over 1.2 eV, it missed the refractive index measured below the gap by 3% on average, while Abbe numbers were about a quarter too high, and absorption near the edge was often only half the measured."}, "notes": ["The onsets share the error of HSE06's gap. In our tests on 80 compounds of Cu or Ag, HSE06 missed the measured gap by 0.35 eV on average, and was usually too narrow.", "The remaining notes are on the crystal's structure and ground state.", "r²SCAN puts Cu's and Ag's filled d levels too high, so such a compound's gap is typically 1 to 2 eV too narrow, and can close."], "caution": "Some of these results are doubtful; see the notes after them.", "values": {"refractive_index_at_long_wavelengths": 1.69, "electronic_permittivity": 2.85, "refractive_index_at_589_nm": 1.73, "refractive_index_at_589_nm_by_polarisation": {"across c": 1.74, "along c": 1.72}, "birefringence_at_long_wavelengths": 0.023, "birefringence_at_589_nm": 0.017, "abbe_number": null, "onset_of_direct_absorption_at_1_per_μm_eV": 2.77, "onset_above_band_gap_eV": 0.25, "onset_of_direct_absorption_at_10_per_μm_eV": 5.04, "direct_absorption_at_589_nm_per_μm": 0, "efficiency_of_an_ideal_solar_cell_0.5_μm_thick_by_direct_absorption_percent": 7.6}, "structure": {"cell": {"a": 6.913, "c": 8.587}, "sites": [["Ag", "2a", 0, 0, 0], ["Ag", "8g", 0.1287, 0.2877, 0.608], ["B", "2c", 0, 0.5, 0.25], ["F", "8g", 0.0031, 0.6673, 0.3414], ["F", "8g", 0.1268, 0.2832, 0.8854]], "relaxed_in": "r²SCAN", "starting_structure": "a calculated one from the Alexandria database"}, "ground_state": {"method": "r²SCAN", "program": "dft", "energy_above_hull_meV_per_atom": 88, "magnetic_order": "none"}, "notes_on_the_results": {"notes": ["Every transition is moved up by 1.40 eV, which makes the least direct gap 2.59 eV, as in HSE06. The band gap in HSE06 is 2.52 eV, and without phonons nothing is absorbed between the two.", "The transition across r²SCAN's least direct gap, at Γ, is weak: its Kane energy 2|p|²/m is 0.11 eV, as a mean over polarisations (0.00 across c and 0.33 along c). No transition at that point up to 3.0 eV higher has a mean Kane energy of 1 eV.", "Some polarisation reaches 1 per μm at 2.61 eV, and at 2.93 eV all of them do, a spread of 0.32 eV. By axis, it is first reached at 2.93 eV across c and 2.61 eV along c.", "The mean index rises by 0.0575 from 656 to 486 nm, for an Abbe number of 12.8, which doesn't count, since the crystal absorbs at or near those wavelengths.", "Sunlight (AM1.5G) offers 6.0 mA/cm² above the band gap of 2.52 eV, of which a film 500 nm thick on a mirror, with no reflection at its front, absorbs 3.7 by direct transitions. With only the radiative loss of a perfect absorber with that gap, a film's efficiency would be 7.6%. That is as uncertain as the absorption near the edge.", "The shift exceeds the gap that it corrects, so the strength of the absorption near the edge is uncertain.", "Spin–orbit coupling, which is left out, narrows the band gap by 0.08 eV, and may move the onsets by as much."]}, "run_times": {"this_property": ["HSE06 single point (14 atoms, 4×4×4 k-mesh): 27 s on 16 vCPUs (AMD EPYC).", "r²SCAN single point with independent-particle optics, 2 runs (14 atoms, 96 k-points): 16 s (1 k-point for the optics, 19 empty bands) and 2.6 min (44 empty bands, k·p interpolation between the k-points) on 4 vCPUs (AMD EPYC).", "Together these used 19 vCPU-minutes."]}}